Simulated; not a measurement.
{"what": "the Hf 4f XPS line, atom by atom", "series": ["the Hf 4f line in this stack, by the atom's bonds and depth, with typical atoms of the commonest and the most unlike bondings"], "stack": "amorphous HfO₂ between TiN(001) electrodes", "model": "The clean cell has 289 atoms and an area of 116 Å², with sides of 10.8 and 10.8 Å. It repeats the electrode and the oxide with no vacuum, so it's a shorted capacitor with two interfaces, whose outer planes of metal are 18.8 Å apart. The electrode is 5 atomic planes of rock-salt TiN(001). It has r²SCAN's lattice. The oxide has its exact formula, with no further oxygen for the electrode. So thin a glass lies partly in layers along the electrodes. The learned potential PET-MAD melted the oxide and cooled it over 19 ps to its bulk's density, with springs that kept the electrode whole and the layers from mixing. r²SCAN took the lowest of 3 such stacks, tried 14 local disturbances on it (none of the last round lowered it by over 0.06 eV), and relaxed its atoms and period. It is one model, and a real interface has many structures. A barrier comes from a straight line through the oxide's inner potentials, extended towards the metal, though in a glass they can bend. ", "method": "XPS binding energies by ΔSCF in VASP 6.6.1, with plane waves to 420 eV and PAW potentials, in the meta-GGA r²SCAN, the meta-GGA LAK and the GGA PBEsol, each self-consistent. A binding energy is the total energy with one core electron taken from one atom, less the ground state's, with the atoms held. The valence electrons relax about the hole. The hole is spherical and has no spin, and the other core electrons are frozen, so there are no multiplets, spin–orbit splittings, satellites or widths. The structures were relaxed beforehand in our DFT code's r²SCAN. The runs have the one k-point (¼, ¼, 0), 0.2 eV of Gaussian smearing and no spin. The electron goes to the Fermi level, so the cell stays neutral. The hole's periodic images are removed by this study's own model of a Gaussian charge between grounded plates, with the oxide's calculated optical permittivity. The metal's electrons screen the hole, partly on its own atom, whose gain is counted in the bands within about 1 eV of the Fermi level. Holes are made only in the metal and within about 5.5 Å of it, since in so small a cell a further one and its images can pull the oxide's conduction band down to the Fermi level. The PAW files are Hf_sv_GW, N, O and Ti_sv. Where mixing didn't settle, a run went on by direct minimisation, and any error from FEXCP is that first try's.", "known_errors": "Against measurements, this study's HSE06 values (r²SCAN's at metals) were off on average by 0.32 eV (28.4%) in 55 shifts of atoms at interfaces or defects (with the right sign in 50 of the 51 of 0.3 eV or more), 0.33 eV (12.1%) in 16 shifts between layers (with the right sign in 16 of the 16 of 0.3 eV or more) and 0.42 eV (42% of a typical shift of 1 eV) in 38 lines counted from another element's or from a metal's Fermi level. Our marks are 25% with nine right signs in ten for each of the first two groups, and 0.5 eV for the third. By those, the first misses. Without GeO₂'s values, whose miss led us to change Ge's PAW file, the first group was 0.29 eV (26.6%) off, and the first misses. 49 more measured values have no calculated one. A measured peak's assignment to a bonding is itself often inferred, and some were measured on another shell, as Ga's and Ge's 3d. As a test of the frozen core, HSE06's shifts between gas molecules were set against all-electron ΔSCF in PySCF: Hf 4f was, on average over 3 shifts, 0.29 eV (21%) too large. The oxide's binding energies include this model's interface dipole, and are probably too high: against 18 measurements, such stacks' barriers for electrons in our DFT code's HSE06 were 0.8 eV off on average (25%) with oxidised interfaces and 1.3 eV (42%) with stoichiometric ones, mostly too low. In r²SCAN, in two stacks on Ru, a 4 × 4 mesh of k-points lowered the metal's line by 0.12 to 0.13 eV, which can be most of a metal atom's shift, and six of the oxide's by up to 0.06 eV (6% of a shift of 1 eV). In four stacks, twice the area moved eight of the oxide's lines by −0.07 to +0.12 eV. It raised most those whose hole draws part of an electron into the oxide, as happens where the barrier is low. ", "notes": ["No value is given where the hole and its periodic images pull an empty level of the oxide down to the Fermi level, and so draw electrons from the metal, which sudden photoemission need not do. That is so in r²SCAN, LAK and PBEsol for Hf245, Hf204, Hf162 and Hf164.", "A hole within 3.5 Å of the metal can take much of an electron from it. Its value is then that of this well-screened state, which lies up to about 1 eV under the poorly screened one, may hold only part of the line's intensity, and doesn't count in a mean line. That is so in r²SCAN, LAK and PBEsol for Hf266, Hf151 and Hf136."], "conventions": "A shift is positive where the binding energy is higher, and counts from a layer's mean line in the clean stack: Hf 4f from that of the amorphous HfO₂. A mean line is that of the layer's regular inner atoms, with their mean initial state and the mean screening of up to three of them. In the oxide they are those 3 to 5.5 Å from the metal, which screens them more than it would a thick film, and so unevenly that this zero is uncertain by a few tenths of an eV. A shift's initial-state part is that of the core's Kohn–Sham level in the ground state, and its final-state part is the rest, which comes from how the hole is screened. Each binding energy is calculated as a difference from the same line in a gas. A shift uses no measured value. Bader charges are our DFT code's, in r²SCAN, without the hole. Atoms keep their numbers in the clean stack. A depth counts from the plane that divides two layers, which an interface's own atoms can lie on either side of.", "mean_lines": [{"line": "Hf 4f", "layer": "amorphous HfO₂", "inner_atoms": 13, "of_which_a_hole_counts_in_the_mean": 0, "shift_eV": "the zero", "standard_deviation_of_their_initial_state_shifts_in_PBEsol_eV": 0.35}], "atoms_with_a_hole": [{"atom": "Hf266", "place": "2.3 Å into the amorphous HfO₂ from the electrode's outer plane at interface 1", "bonds_angstrom": {"O144": 2.022, "O193": 2.03, "O184": 2.106, "O246": 2.114, "O270": 2.135, "N114": 2.195}, "bader_charge": 2.63, "Hf 4f binding energy from the Fermi level, less that of gaseous HfF₄ from the vacuum, eV": {"r²SCAN": -9.03, "LAK": -8.86, "PBEsol": -9.04}, "its_gain_of_electrons_with_the_hole_in_r²SCAN": 0.49}, {"atom": "Hf151", "place": "2.7 Å into the amorphous HfO₂ from the electrode's outer plane at interface 1", "bonds_angstrom": {"O181": 2.067, "O257": 2.09, "O196": 2.091, "O254": 2.091, "O133": 2.221, "O235": 2.316, "O244": 2.375, "N105": 2.61}, "bader_charge": 2.67, "Hf 4f binding energy from the Fermi level, less that of gaseous HfF₄ from the vacuum, eV": {"r²SCAN": -8.01, "LAK": -7.81, "PBEsol": -8.1}, "its_gain_of_electrons_with_the_hole_in_r²SCAN": 0.42}, {"atom": "Hf162", "place": "5.4 Å into the amorphous HfO₂ from the electrode's outer plane at interface 1", "bonds_angstrom": {"O141": 2.02, "O215": 2.033, "O254": 2.047, "O237": 2.055, "O212": 2.072, "O253": 2.213}, "bader_charge": 2.69}, {"atom": "Hf245", "place": "5.5 Å into the amorphous HfO₂ from the electrode's outer plane at interface 2", "bonds_angstrom": {"O247": 2.06, "O236": 2.07, "O210": 2.16, "O264": 2.178, "O142": 2.204, "O203": 2.207, "O188": 2.259}, "bader_charge": 2.73}, {"atom": "Hf204", "place": "5.4 Å into the amorphous HfO₂ from the electrode's outer plane at interface 2", "bonds_angstrom": {"O217": 2.047, "O132": 2.068, "O236": 2.069, "O287": 2.072, "O188": 2.121, "O180": 2.128}, "bader_charge": 2.69}, {"atom": "Hf164", "place": "3.7 Å into the amorphous HfO₂ from the electrode's outer plane at interface 2", "bonds_angstrom": {"O227": 1.897, "O154": 1.983, "O211": 2.051, "O261": 2.169, "O146": 2.178}, "bader_charge": 2.66}, {"atom": "Hf136", "place": "2.6 Å into the amorphous HfO₂ from the electrode's outer plane at interface 2", "bonds_angstrom": {"O273": 1.987, "O267": 2.131, "O259": 2.143, "O261": 2.199, "O139": 2.29, "O154": 2.325, "N18": 2.417}, "bader_charge": 2.68, "Hf 4f binding energy from the Fermi level, less that of gaseous HfF₄ from the vacuum, eV": {"r²SCAN": -8.0, "LAK": -7.84, "PBEsol": -8.05}, "its_gain_of_electrons_with_the_hole_in_r²SCAN": 0.59}], "PBEsol's initial-state shifts of all the Hf atoms, with no hole": [{"layer": "amorphous HfO₂", "bonded_to": "five O and one N", "atoms": 8, "mean_eV": -0.49, "range_eV": [-0.74, -0.14]}, {"layer": "amorphous HfO₂", "bonded_to": "six O and one N", "atoms": 3, "mean_eV": 0.18, "range_eV": [-0.06, 0.31]}, {"layer": "amorphous HfO₂", "bonded_to": "seven O and one N", "atoms": 3, "mean_eV": 0.09, "range_eV": [-0.08, 0.38]}, {"layer": "amorphous HfO₂", "bonded_to": "five O", "atoms": 2, "mean_eV": -0.04, "range_eV": [-0.31, 0.23]}, {"layer": "amorphous HfO₂", "bonded_to": "six O", "atoms": 17, "mean_eV": -0.06, "range_eV": [-0.78, 0.55]}, {"layer": "amorphous HfO₂", "bonded_to": "seven O", "atoms": 16, "mean_eV": 0.25, "range_eV": [-0.24, 0.63]}, {"layer": "amorphous HfO₂", "bonded_to": "eight O", "atoms": 4, "mean_eV": 0.38, "range_eV": [0.21, 0.52]}], "median minutes for one hole on 32 CPUs, with each functional starting from the last one's orbitals": {"PBEsol": 18.3, "r²SCAN": 18.4, "LAK": 39.1}, "run_times": ["single points of the ground state in VASP, in PBEsol, then r²SCAN, then LAK (289 atoms): 1,468 s on 32 vCPUs (Intel Xeon).", "single points with a core hole in VASP, in PBEsol, then r²SCAN, then LAK, 7 runs (289 atoms): 2,396 to 6,212 s each on 32 vCPUs (AMD EPYC)."]}